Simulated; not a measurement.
{"formula": "PbMgO3", "space_group": "R3c", "property": "refractive index and optical absorption", "method": {"name": "r²SCAN by independent particles, moved to HSE06's gap, without excitons, local fields, phonons or spin–orbit coupling", "program": "our DFT code", "known_error": "In our tests on 54 crystals with direct gaps over 1.2 eV, it missed the refractive index measured below the gap by 3% on average, while Abbe numbers were about a quarter too high, and absorption near the edge was often only half the measured."}, "notes": ["If p, d or f levels of Pb form a band edge, spin–orbit coupling mixes them, which can brighten a weak or forbidden transition, though not one that parity forbids, and can shrink the spread between polarisations.", "The onsets share the error of HSE06's gap. In our tests on 150 semiconductors to which it gave 1 to 4 eV, HSE06 missed the measured gap by 0.3 eV on average, and was up to about 1 eV too narrow in ionic ones.", "The remaining notes are on the crystal's structure and ground state.", "The gap in r²SCAN is typically 20 to 30% too narrow, by our tests."], "caution": "Some of these results are doubtful; see the notes after them.", "structure": {"cell": {"a": 5.397, "c": 14.343}, "sites": [["Pb", "6a", 0, 0, 0], ["Mg", "6a", 0, 0, 0.2129], ["O", "18b", 0.0463, 0.3593, 0.2786]], "relaxed_in": "r²SCAN", "starting_structure": "a calculated one, made by putting other elements into a structure from the Materials Project or the Crystallography Open Database and relaxing it with the learned potential PET-OMat"}, "values": {"refractive_index_at_long_wavelengths": 2.23, "electronic_permittivity": 4.99, "refractive_index_at_589_nm": 2.47, "refractive_index_at_589_nm_by_polarisation": {"across c": 2.52, "along c": 2.37}, "birefringence_at_long_wavelengths": 0.103, "birefringence_at_589_nm": 0.154, "abbe_number": null, "onset_of_direct_absorption_at_1_per_μm_eV": 2.21, "onset_above_band_gap_eV": 0.14, "onset_of_direct_absorption_at_10_per_μm_eV": 2.86, "direct_absorption_at_589_nm_per_μm": 0.26, "efficiency_of_an_ideal_solar_cell_0.5_μm_thick_by_direct_absorption_percent": 17.1}, "ground_state": {"method": "r²SCAN", "program": "our DFT code", "energy_above_hull_meV_per_atom": 0, "magnetic_order": "none"}, "notes_on_the_results": {"notes": ["Every transition is moved up by 0.72 eV, which makes the least direct gap 2.10 eV, as in HSE06. The band gap in HSE06 is 2.07 eV, and without phonons nothing is absorbed between the two.", "The transition across r²SCAN's least direct gap, at Γ, is weak: its Kane energy 2|p|²/m is 0.72 eV, as a mean over polarisations (1.1 across c and 0.00 along c). That is summed over the 2 transitions within about 0.03 eV of the lowest. The first transition at that point whose mean Kane energy is 1 eV or more lies 0.32 eV higher.", "Some polarisation reaches 1 per μm at 2.15 eV, and at 2.40 eV all of them do, a spread of 0.25 eV. By axis, it is first reached at 2.15 eV across c and 2.40 eV along c.", "Up to 9 eV, the mean ε₂, smoothed by 0.1 eV, has peaks of 6.2 at 5.0 eV and 2.7 at 7.5 eV.", "Light of 589 nm lies above the direct gap, so the index there is the real part of a complex one, which we haven't tested and which can change fast with the wavelength. The mean index rises by 0.2454 from 656 to 486 nm, for an Abbe number of 6.0, which doesn't count, since the crystal absorbs at or near those wavelengths.", "Sunlight (AM1.5G) offers 13.1 mA/cm² above the band gap of 2.07 eV, of which a film 500 nm thick on a mirror, with no reflection at its front, absorbs 10.5. With only the radiative loss of a perfect absorber with that gap, a film's efficiency would be 17.1%.", "The remaining notes are on the crystal's structure and ground state.", "Only estimates put some other structures of this formula higher, so one may still be lower. They rest partly on a stored DFT result in VASP's r²SCAN, shifted by a fit to the scale of our DFT code's r²SCAN, and partly on structures that a learned potential relaxed, and DFT didn't."]}, "run_times": {"this_property": ["Our DFT code, HSE06 single point with band energies (10 atoms, 5×5×5 k-mesh, bands at 4 k-points): 49 s on 16 vCPUs (Intel Xeon).", "Our DFT code, r²SCAN single point with independent-particle optics (10 atoms, 162 k-points, 81-point k-mesh for the optics, 70 bands, k·p interpolation between the k-points): 40 s on 4 vCPUs (Intel Xeon).", "Our DFT code, r²SCAN single point with independent-particle optics (10 atoms, 162 k-points, 1 k-point for the optics, 14 empty bands): 16 s on 4 vCPUs (Intel Xeon).", "Together these used 17 vCPU-minutes."]}}